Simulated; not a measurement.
{"formula": "AgCrTeO6", "space_group": "Cc", "property": "dielectric response", "method": {"name": "r²SCAN finite displacements for the vibrations and the Born charges, by forces and Berry phases, and HSE06 perturbation theory for the electronic permittivity, at 0 K, in its magnetic order", "program": "dft", "known_error": "In our tests of this method on magnetic insulators in which HSE06 gave a value, most of them with a U, the electronic permittivity was typically 5% from the measured one (12 crystals, whose mean errors reached 10%), and the static one typically 7% (15, many measured at room temperature, whose mean errors reached 21%), but no tested crystal had a moment on a 4d or 5d metal."}, "notes": ["Perturbation theory here doesn't take r²SCAN with spin, so the electronic permittivity is HSE06's, on the same structure.", "The indices and the reflectance, at normal incidence, hold well below the gap and above the vibrations, and the polarisability is by Clausius and Mossotti's relation. A single permittivity is a mean over directions, and the single index and the reflectance follow from the mean electronic permittivity. The principal indices are listed lowest first, and the birefringence is their spread.", "Tensors have x along a and y in the plane of a and b, and a Born tensor is that of the atom at its site's listed position, with a row for each direction of the field. An element's sites are numbered in the structure's order.", "The listed frequencies are harmonic, at Γ and transverse, with each degenerate set given once. Stability away from Γ wasn't calculated.", "The static permittivity is for a cell that keeps its shape, so it leaves out any part from a piezoelectric strain.", "The values leave out spin–orbit coupling.", "The remaining notes are on the crystal's structure and ground state.", "r²SCAN can choose the wrong magnetic order, or give one to a crystal that really has none."], "caution": "Some of these results are doubtful; see the notes after them.", "structure": {"cell": {"a": 5.096, "b": 8.84, "c": 9.589, "beta": 93.42}, "sites": [["Ag", "4a", 0, 0.0018, 0], ["Cr", "4a", 0.0032, 0.3528, 0.2467], ["Te", "4a", 0.002, 0.3062, 0.7463], ["O", "4a", 0.1439, 0.4751, 0.8529], ["O", "4a", 0.1941, 0.1589, 0.8593], ["O", "4a", 0.1941, 0.2186, 0.354], ["O", "4a", 0.3037, 0.3389, 0.1313], ["O", "4a", 0.3068, 0.2781, 0.6369], ["O", "4a", 0.362, 0.0254, 0.1374]], "relaxed_in": "r²SCAN", "starting_structure": "a calculated one from the Open Quantum Materials Database"}, "values": {"static_permittivity": 14.5, "electronic_permittivity": 6.09, "ionic_permittivity": 8.37, "refractive_index": 2.47, "principal_refractive_indices": [2.317, 2.329, 2.736], "birefringence": 0.42, "reflectance_below_the_gap": 0.179, "electronic_polarisability_Å3_per_formula_unit": 16.2, "static_permittivity_tensor": [[17.9, 0, 3.1], [0, 11.8, 0], [3.1, 0, 13.7]], "electronic_permittivity_tensor": [[6.97, 0, 0.91], [0, 5.43, 0], [0.91, 0, 5.88]], "born_charges_e": [{"site": "Ag", "mean": 2.42, "tensor": [[2.57, 0.71, 0.14], [0.57, 1.68, 0.09], [0.44, -0.37, 3.0]]}, {"site": "Cr", "mean": 4.01, "tensor": [[4.4, -0.12, 1.53], [0.12, 3.6, 0.07], [-0.06, 1.66, 4.02]]}, {"site": "Te", "mean": 5.6, "tensor": [[6.33, -0.58, -0.45], [0, 6.88, 0.15], [1.58, 0.2, 3.58]]}, {"site": "O1", "mean": -2.36, "tensor": [[-2.09, 0, -0.81], [0.31, -2.81, 0.25], [-1.74, 0.74, -2.18]]}, {"site": "O2", "mean": -2.36, "tensor": [[-3.02, -0.37, 1.26], [0.3, -1.64, 0.23], [1.46, 1.12, -2.43]]}, {"site": "O3", "mean": -2.07, "tensor": [[-2.48, 0.75, -0.95], [0.84, -2.12, 0.72], [-0.39, 0.71, -1.6]]}, {"site": "O4", "mean": -1.23, "tensor": [[-1.13, 0.35, 1.04], [0.61, -1.34, 0.3], [-0.71, -0.01, -1.21]]}, {"site": "O5", "mean": -2.06, "tensor": [[-2.89, 0.94, -0.21], [0.99, -1.83, 0.61], [-0.2, 0.53, -1.45]]}, {"site": "O6", "mean": -1.95, "tensor": [[-1.69, -0.74, -1.55], [-0.22, -2.42, -0.05], [-0.36, -0.51, -1.75]]}], "infrared_active_frequencies_cm-1": [55, 66, 95, 102, 117, 139, 149, 156, 161, 165, 171, 207, 221, 226, 233, 265, 272, 312, 313, 315, 317, 330, 334, 355, 360, 366, 376, 428, 448, 471, 478, 493, 501, 502, 519, 564, 570, 570, 575, 577, 587, 617, 625, 625, 646, 664, 670, 677, 681, 683, 690], "permittivity_that_each_adds": [0.01, 0.12, 0.48, 0.03, 0.0, 0.24, 0.68, 0.0, 0.76, 0.13, 0.01, 0.33, 0.04, 0.11, 0.06, 0.0, 0.11, 0.61, 0.01, 0.01, 0.14, 0.64, 0.02, 0.02, 0.01, 0.0, 0.03, 0.0, 1.05, 0.26, 0.11, 0.5, 0.39, 0.04, 0.28, 0.01, 0.2, 0.0, 0.04, 0.14, 0.15, 0.47, 0.01, 0.06, 0.0, 0.01, 0.01, 0.0, 0.0, 0.0, 0.04], "other_optical_frequencies_cm-1": [], "highest_polar_longitudinal_frequency_cm-1": 725}, "ground_state": {"method": "r²SCAN", "program": "dft", "energy_above_hull_meV_per_atom": 59, "magnetic_order": "antiferromagnetic"}, "notes_on_the_results": {"notes": ["Of the 8.37 that the ions add to the mean permittivity, 1.05 comes from the vibration at 448 cm⁻¹ (kinetic energy 90% O), 0.76 from that at 161 cm⁻¹ (38% Cr, 31% Te, 17% O and 14% Ag) and 0.68 from that at 149 cm⁻¹ (68% Ag, 20% O and 12% Te). The lowest vibration that adds 0.1 or more is at 66 cm⁻¹ (45% Te, 35% O and 20% Cr), and adds 0.12. The polar vibrations' mean frequency, weighted by what each adds and taken over inverse squares, is 203 cm⁻¹.", "The lowest optical vibration's kinetic energy is 49% Te, 34% O and 17% Cr, and the highest one's 94% O.", "Where the gap without exact exchange is narrow or closed, as it is here, HSE06's electronic permittivity can be far off.", "Whether it has a gap depends on its magnetic state, since it is a metal in at least one other that was tried.", "For comparison, the crystal was relaxed again and calculated wholly in PBEsol, with a U of 5 eV on Ag and 2.8 eV on Cr. Its volume there is 1.0% larger. Its gap on the k-mesh is then 0.30 eV. That gives a mean electronic permittivity of 17.19 and a static one of 27.7, with the lowest vibration at 51 cm⁻¹. That relaxation, and any run in PBEsol with phonons or Berry phases, count in this record's times, but not in its values.", "The remaining notes are on the crystal's structure and ground state.", "The crystal's relaxation began in space group P-31c with 18 atoms in the primitive cell, and didn't keep that symmetry.", "Without a U, the gap in r²SCAN of a compound with moments on an open d shell can be several times too narrow."]}, "run_times": {"this_property": ["r²SCAN finite-difference Γ-point phonons with their ground state (18 atoms, 180 k-points, spin-polarised): 36 min on 16 vCPUs (AMD EPYC).", "r²SCAN single point with Berry-phase polarisation, 55 runs (18 atoms, 256 k-points, spin-polarised): 39 to 71 s each on 16 vCPUs (AMD EPYC), summing to 47 min.", "HSE06 single point (18 atoms, 45 k-points, spin-polarised): 73 s on 16 vCPUs (AMD EPYC).", "HSE06 DFPT permittivity and Born charges with their ground state (18 atoms, 45 k-points, further k-points of its own for the field's response, spin-polarised): 14 min on 32 vCPUs (AMD EPYC).", "PBEsol+U single point, 10 runs (18 atoms, spin-polarised): from 13 s (30 k-points, light settings) to 37 s (48 k-points) on 4 vCPUs (AMD EPYC), summing to 4.2 min.", "PBEsol+U single point, 2 runs (18 atoms, spin-polarised): 34 s (180 k-points) and 42 s (240 k-points) on 16 vCPUs (AMD EPYC).", "PBEsol+U search for the lowest filling of the orbitals, 2 runs (18 atoms, 12 k-points, spin-polarised, light settings): 11 to 61 s each on 4 vCPUs (AMD EPYC).", "PBEsol+U relaxation (18 atoms, 108 k-points, spin-polarised, 7 steps): 48 s on 16 vCPUs (AMD EPYC).", "PBEsol+U single point with band energies, 2 runs (18 atoms, 180 k-points, spin-polarised): 41 s (bands at 91 k-points) and 69 s (bands at 308 k-points) on 16 vCPUs (AMD EPYC).", "PBEsol+U DFPT Γ-point phonons, permittivity and Born charges with their ground state (18 atoms, 180 k-points, further k-points of its own for the field's response, spin-polarised): 16 min on 16 vCPUs (AMD EPYC).", "Together these used 36 vCPU-hours."]}}